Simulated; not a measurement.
{"formula": "CaMgMnF6", "space_group": "P-31c", "property": "electric field gradients and quadrupole couplings", "method": {"name": "r²SCAN+U (U = 1.7 eV on Mn)", "program": "dft", "known_error": "In our tests on 74 crystals, none a known magnet or with a U, 83 quadrupole couplings lay typically 10% from the measured ones, but small ones can be far off, and in four salts with nearly degenerate d orbitals Fe's Mössbauer splittings were mostly 1.6 to 3 times too large."}, "notes": ["The gradients are for atoms at rest. Vzz is the tensor's principal value of largest size. A coupling is the size of eQVzz/h, for the isotope's tabulated quadrupole moment Q (Stone, IAEA, INDC(NDS)-0833, 2021).", "The gradients are those of the magnetic state, whose order, uneven filling of the orbitals or slight distortion can give a site a gradient or an asymmetry that the structure's symmetry forbids. Where it makes a site's atoms differ, the largest is given. An NQR line leaves out the hyperfine field of that order, which would split it.", "The remaining notes are on the crystal's structure and ground state.", "In our tests on five chlorides and bromides, the gap in r²SCAN with a U was up to 1.5 eV too narrow. We have tested no fluoride, whose gap may be several eV too narrow.", "r²SCAN+U can choose the wrong magnetic order, or give one to a crystal that really has none."], "caution": "The crystal's structure or ground state is in some doubt; see the notes after the results.", "values": {"sites": {"Ca": {"Vzz_1e21_V_per_m2": 2.9, "asymmetry": 0.0, "isotope": "43Ca", "quadrupole_coupling_size_MHz": 2.86, "highest_NQR_line_MHz": 0.612}, "Mg": {"Vzz_1e21_V_per_m2": 0.36, "asymmetry": 0.0, "isotope": "25Mg", "quadrupole_coupling_size_MHz": 1.71, "highest_NQR_line_MHz": 0.513}, "Mn": {"Vzz_1e21_V_per_m2": 1.73, "asymmetry": 0.0, "Vzz_axis": "along c", "isotope": "55Mn", "quadrupole_coupling_size_MHz": 13.8, "highest_NQR_line_MHz": 4.14}, "F": {"Vzz_1e21_V_per_m2": 5.18, "asymmetry": 0.75}}}, "structure": {"cell": {"a": 5.465, "c": 8.875}, "sites": [["Ca", "2c", "1/3", "2/3", 0.25], ["Mg", "2d", "2/3", "1/3", 0.25], ["Mn", "2b", 0, 0, 0], ["F", "12i", 0.0364, 0.3509, 0.6285]], "relaxed_in": "r²SCAN+U (U = 1.7 eV on Mn)", "starting_structure": "a calculated one from the Alexandria database"}, "ground_state": {"method": "r²SCAN+U", "program": "dft", "energy_above_hull_meV_per_atom": 75, "magnetic_order": "antiferromagnetic", "kind_of_order_is_decided_in_this_method": false}, "notes_on_the_results": {"notes": ["By Löwdin's projections, Mn's d orbitals hold 5.17 electrons, and dxy + dx²−y² − (dxz + dyz)/2 − dz² is +0.01, with z along the axis of Vzz. These counts move charge from anions to cations, so they compare only between sites with like neighbours, and to about 0.03 electron. A positive imbalance makes Vzz more positive, but uneven p orbitals, which aren't counted, often outweigh it.", "The remaining notes are on the crystal's structure and ground state.", "The magnetic order is undecided, since the lowest states are too close to rank with confidence.", "The gap depends on the order: in r²SCAN+U and on the same k-points, another state, with a net moment of 5.0 μB per formula unit, has a gap that is 0.34 eV narrower."]}, "run_times": {"this_property": ["r²SCAN+U single point with electric field gradients (18 atoms, 245 k-points, spin-polarised): 18 s on 16 vCPUs (AMD EPYC).", "r²SCAN+U single point (18 atoms, 245 k-points, spin-polarised): 24 s on 16 vCPUs (AMD EPYC).", "Together these used 11 vCPU-minutes."]}}